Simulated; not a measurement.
{"formula": "Er3Al5O12", "space_group": "Ia-3d", "property": "the elastic constants, and the bulk, shear and Young's moduli, in HSE06+D3", "method": {"name": "small strains in HSE06, starting from the crystal as relaxed in HSE06+D3", "program": "dft", "run_in": "HSE06+D3", "as_run": ["The DFT code strained the relaxed crystal in HSE06+D3. Its stresses are corrected for a coarse k-mesh by runs of r²SCAN+rVV10."], "in_general": "The crystal is relaxed in HSE06, with D3 dispersion if its ground state is in HSE06+D3 or has layers, chains or molecules, and strained slightly along each independent direction, in its magnetic order. Each cell's atoms are relaxed on a coarse k-mesh, and r²SCAN's change of stress on a fine one corrects for that, except in magnetic, correlated or nearly gapless insulators. The moduli are Hill's means at 0 K. The DFT code relaxes the crystal and each strained cell's atoms, and gives the stresses. Our own scripts combine them and fit the constants.", "caveats": ["Our PAW files hold the 4f electrons of Er in the core, as those of a trivalent ion, so its 4f moments and levels are left out unless a method treats that shell by name."]}, "notes": ["The DFT code strained the relaxed crystal in HSE06+D3. Its stresses are corrected for a coarse k-mesh by runs of r²SCAN+rVV10."], "values": {"bulk_modulus_in_HSE06+D3_in_GPa": 202, "shear_modulus_in_HSE06+D3_in_GPa": 121, "Young's_modulus_in_HSE06+D3_in_GPa": 302}, "structure": {"cell": {"a": 11.84}, "sites": [["Er", "24c", 0.125, 0, 0.25], ["Al", "16a", 0, 0, 0], ["Al", "24d", 0.375, 0, 0.25], ["O", "96h", 0.0302, 0.0522, 0.6492]], "relaxed_in": "HSE06+D3", "starting_structure": "a measured one from the Crystallography Open Database"}, "notes_on_the_results": {"notes": ["Elastic constants in GPa (atoms relaxed under strains of about 1%): C₁₁ = 360, C₁₂ = 123, C₄₄ = 122.", "A polycrystal, by Hill's mean: bulk modulus 202 GPa, shear modulus 121 GPa, Young's modulus 302 GPa, Poisson's ratio 0.25.", "Held at HSE06+D3's lattice and not its own, and with its atoms relaxed, r²SCAN+rVV10 gives a bulk modulus of 213 GPa and a shear modulus of 121 GPa."]}, "run_times": {"this_calculation": ["r²SCAN+rVV10 relaxation in a fixed cell for the elastic constants, 3 runs (80 atoms, 3×3×3 k-mesh): from 23 s (3 steps) to 92 s (5 steps) on 16 vCPUs, summing to 2.5 min.", "HSE06+D3 relaxation in a fixed cell for the elastic constants, 2 runs (80 atoms, 2 k-points): 8.3 min (3 steps) and 9.7 min (4 steps) on 16 vCPUs (AMD EPYC).", "r²SCAN+rVV10 single point for the elastic constants, 2 runs (80 atoms, 2 k-points): 12 to 13 s each on 4 vCPUs (AMD EPYC).", "r²SCAN+rVV10 single point for the elastic constants, 2 runs (80 atoms, 3×3×3 k-mesh): 15 to 47 s each on 16 vCPUs.", "Together these used 5.8 vCPU-hours."]}}